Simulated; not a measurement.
{"formula": "Yb2IrIn8", "space_group": "P4/mmm", "property": "Raman spectrum", "method": {"name": "harmonic modes at Γ, from force constants by perturbation theory in r²SCAN", "program": "The DFT code, with our own scripts for the modes and their symmetries", "known_error": "In our tests on 8 metals, half of 23 measured Raman lines were met within 2.1%, but three were 13 to 15% off."}, "notes": ["The lines' areas aren't calculated.", "The k-points can move a metal's low modes far: in our tests a denser mesh raised one by half in one metal, and made a large imaginary one real in another.", "The values leave out spin–orbit coupling.", "The remaining notes are on the crystal's structure and ground state.", "r²SCAN binds trivalent Yb too weakly, by about 0.6 eV for each Yb atom beyond its usual error, and divalent YbCl₂ by 0.4, in our tests against measurement. It also puts Yb's filled 4f levels too high, which narrows the gap of a compound of divalent Yb or closes it."], "caution": "Some of these results are doubtful; see the notes after them.", "structure": {"cell": {"a": 4.617, "c": 12.083}, "sites": [["Yb", "2g", 0, 0, 0.3077], ["Ir", "1a", 0, 0, 0], ["In", "2e", 0, 0.5, 0.5], ["In", "2h", 0.5, 0.5, 0.3079], ["In", "4i", 0, 0.5, 0.124]], "relaxed_in": "r²SCAN", "starting_structure": "a calculated one from the Materials Project"}, "values": {"lines_allowed_by_symmetry": 8, "strongest_line_cm-1": null, "strongest_line_percent_of_area": null, "strongest_line_efficiency_1e-9_per_cm_per_sr": null, "total_efficiency_1e-9_per_cm_per_sr": null, "lines": [{"frequency_cm-1": 50, "symmetry": "Eg", "kinetic_energy_and_motion": "In 73%, Yb 27%"}, {"frequency_cm-1": 80, "symmetry": "Eg", "kinetic_energy_and_motion": "In 72%, Yb 28%"}, {"frequency_cm-1": 86, "symmetry": "A1g", "kinetic_energy_and_motion": "Yb 84%, In 16%"}, {"frequency_cm-1": 91, "symmetry": "A1g", "kinetic_energy_and_motion": "In 88%"}, {"frequency_cm-1": 115, "symmetry": "Eg", "kinetic_energy_and_motion": "In 65%, Yb 35%"}, {"frequency_cm-1": 143, "symmetry": "B1g", "kinetic_energy_and_motion": "In 100%"}, {"frequency_cm-1": 150, "symmetry": "Eg", "kinetic_energy_and_motion": "In 90%"}, {"frequency_cm-1": 164, "symmetry": "A1g", "kinetic_energy_and_motion": "In 96%"}], "optical_modes_by_where_symmetry_allows_them": {"Raman": "3A1g + B1g + 4Eg", "infrared": "4A2u + 6Eu", "neither Raman nor infrared": "2B2u"}}, "ground_state": {"method": "r²SCAN", "program": "dft", "energy_above_hull_meV_per_atom": 1, "magnetic_order": "none"}, "notes_on_the_results": {"notes": ["In r²SCAN the crystal has no gap, so any laser would be in resonance.", "A separate calculation of its harmonic spectrum, by frozen waves, found no imaginary mode at its own wavevectors.", "The remaining notes are on the crystal's structure and ground state.", "Spin–orbit coupling takes the ground state's density of states at the Fermi level from 0.37 to 0.51 per eV per atom."]}, "run_times": {"this_property": ["r²SCAN DFPT Γ-point phonons with their ground state (11 atoms, 324 k-points): 42 min on 16 vCPUs (Intel Xeon)."]}}